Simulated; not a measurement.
{"formula": "KNaMoO2F4", "space_group": "P4/nmm", "property": "spin–orbit splittings at the band edges", "method": {"name": "r²SCAN with spin–orbit coupling", "program": "dft", "known_error": "In our tests on 11 semiconductors with no atom heavier than tellurium, r²SCAN's split-off energies were typically 5% under the measured ones (in Carrier and Wei, arXiv:cond-mat/0403409), while its gaps are usually too narrow, and its spin splittings have had only one test against measurement (Sakano et al., arXiv:1205.3005)."}, "notes": ["The bands, and so the gap, were made self-consistent with spin–orbit coupling, with no atom moved.", "The crystal has an inversion, which with time reversal keeps every level twofold, so no band's spins are split.", "The remaining notes are on the crystal's structure and ground state.", "The gap in r²SCAN is typically 20 to 30% too narrow, by our tests."], "structure": {"origin_choice": 2, "cell": {"a": 5.953, "c": 8.307}, "sites": [["K", "2a", 0.75, 0.25, 0], ["Na", "2c", 0.25, 0.25, 0.2755], ["Mo", "2c", 0.25, 0.25, 0.7593], ["O", "2c", 0.25, 0.25, 0.5489], ["O", "2c", 0.25, 0.25, 0.9789], ["F", "8j", 0.0206, 0.0206, 0.7673]], "relaxed_in": "r²SCAN", "starting_structure": "a calculated one from the Materials Project"}, "values": {"r²SCAN_gap_without_the_coupling_eV": 1.97, "r²SCAN_gap_with_the_coupling_eV": 1.97, "valence_top_at": "Γ", "conduction_bottom_at": "Z", "valence_spin_splitting_meV": 0, "valence_spin_splitting_coefficient_α_eV_Å": 0, "conduction_spin_splitting_meV": 0, "conduction_spin_splitting_coefficient_α_eV_Å": 0}, "ground_state": {"method": "r²SCAN", "program": "dft", "energy_above_hull_meV_per_atom": 158, "magnetic_order": "none"}, "notes_on_the_results": {"notes": ["Without the coupling, neither edge is a threefold level that lies clear of the other bands, so no split-off energy is given."]}, "run_times": {"this_property": ["r²SCAN+SOC single point with band energies (18 atoms, 36 k-points, with a search for the band edges over many further k-points): 10 s on 16 vCPUs (AMD EPYC)."]}}